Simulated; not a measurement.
{"formula": "Ti5Co4Ir", "space_group": "P4/mmm", "property": "magnetic moments under pressure", "method": {"name": "r²SCAN, from cells of slightly less and more volume with the shape and atoms relaxed, at 0 K", "program": "dft", "known_error": "In our tests of r²SCAN on three strongly magnetic metals, the net moment's fall with pressure was within 12% of the measured one in two of them, but three times too small in YFe₂, and in 29 crystals whose d ln m/d ln V was 1 or more, another meta-GGA found no magnetic order in half, and typically differed by a factor of two in the rest."}, "notes": ["The values leave out spin–orbit coupling.", "The remaining notes are on the crystal's structure and ground state.", "r²SCAN puts the magnetic metals Cr, Fe and Co too low in energy beside many of their compounds, so one that has been made can seem unstable, most of all where that element is among its competing phases.", "r²SCAN can give a metal moments that are too large, or that the real one lacks, and can choose the wrong order."], "caution": "The crystal's structure or ground state is in some doubt; see the notes after the results.", "values": {"log_moment_slope_with_log_volume": 1.95, "hydrostatic_bulk_modulus_GPa": 176}, "structure": {"cell": {"a": 2.997, "c": 15.217}, "sites": [["Ti", "1a", 0, 0, 0], ["Ti", "2g", 0, 0, 0.196], ["Ti", "2g", 0, 0, 0.3916], ["Co", "2h", 0.5, 0.5, 0.0973], ["Co", "2h", 0.5, 0.5, 0.2954], ["Ir", "1d", 0.5, 0.5, 0.5]], "relaxed_in": "r²SCAN", "starting_structure": "a calculated one from the Alexandria database"}, "ground_state": {"method": "r²SCAN", "program": "dft", "energy_above_hull_meV_per_atom": 14, "magnetic_order": "antiferromagnetic", "kind_of_order_is_decided_in_this_method": false}, "notes_on_the_results": {"notes": ["With 2% less and more volume (steps of 0.02 in ln V), and the shape and atoms relaxed, in the same magnetic order, the pressure changes by +3.68 and −3.37 GPa, which is a bulk modulus of 176 GPa. Each 1% of volume changes a by 0.34% and c by 0.32%.", "The integral of the spin density's size, which is 0.78 μB per atom, changes by −3.86% when squeezed and by +3.95% when stretched, so d ln m/d ln V is 1.95.", "The remaining notes are on the crystal's structure and ground state.", "The magnetic order is undecided, since the lowest states are too close to rank with confidence."]}, "run_times": {"this_property": ["r²SCAN relaxation in a fixed cell, 5 runs (20 atoms, 324 k-points, spin-polarised): from 49 s (2 steps) to 84 s (4 steps) on 16 vCPUs (AMD EPYC), summing to 5.5 min."]}}